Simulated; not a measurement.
{"formula": "Ba8RhPtAg2", "space_group": "P2/m", "property": "orbital make-up of the electronic states", "method": {"name": "r²SCAN, with Löwdin's projections of the states", "program": "our DFT code", "known_error": "In our tests on 61 crystals, our DFT code and VASP agreed within 0.05 eV on a centre and 1 point on a share nine times in ten, but another choice of orbitals often changes a share by 10 to 60% of itself, and typically moves a centre by 0.1 eV, or by 0.3 for an early metal's d and 0.7 for a metal's p."}, "notes": ["Our DFT code projects the states on free atoms' orbitals, made orthogonal by Löwdin's method, and our own script averages over energy, so counts and shares are approximate.", "A shell's centre is the mean energy of the middle 80% of its filled states, over all its element's atoms, and its marks are the means around their 10% and 90% points. Its count includes its share of the bonds, so a formally empty shell has one too.", "Energies are from the Fermi level, and states are counted down to −12 eV, or −17 for Ba 5p. A shell may have gaps between its marks, so its centre is a mean and needn't be a level. Weight in a distant band can pull a mark far out, and the centre too.", "Densities of states are of both spins, and are converged to about 5%, except beside narrow peaks and in dips. Those at the Fermi level are averaged over about 0.1 eV, so beside a steep edge they take in its tail.", "The rest of the states lies in shells that aren't named, such as most elements' outer s, or in no orbital, as between the atoms. Most metals' empty p shells aren't projected on, so their neighbours' counts and shares take in part of that weight.", "The empty d shell of Ba is projected on for the shares, and not for the counts.", "The d shell of Ba is wide enough to take in part of the neighbours' states, so its weight at the Fermi level can be too high.", "These states are calculated without spin–orbit coupling, which would split Ba 5p and Pt 5d."], "values": {"filled_shells": {"Ba 5p": {"electrons_per_atom": 6.0, "centre_eV": -14.39, "lower_mark_eV": -14.7, "upper_mark_eV": -14.2}, "Rh 4d": {"electrons_per_atom": 9.1, "centre_eV": -1.82, "lower_mark_eV": -2.0, "upper_mark_eV": -1.6}, "Pt 5d": {"electrons_per_atom": 9.5, "centre_eV": -3.03, "lower_mark_eV": -3.2, "upper_mark_eV": -2.8}, "Ag 4d": {"electrons_per_atom": 9.9, "centre_eV": -5.18, "lower_mark_eV": -5.2, "upper_mark_eV": -5.1}}, "states_at_the_fermi_level_per_eV_per_atom": 0.47, "mean_states_per_eV_per_atom_in_ranges_from_the_fermi_level": {"−1.5 to 0 eV": 0.51, "−0.3 to 0 eV": 0.37, "0 to 0.3 eV": 0.65, "0 to 1.5 eV": 1.38}, "shares_at_the_fermi_level_percent": {"Ba 5d": 67, "Rh 4d": 2, "Pt 5d": 1, "the rest": 30}, "states_at_the_fermi_level_per_eV_per_atom_of_its_element": {"Ba 5d": 0.47, "Rh 4d": 0.1, "Pt 5d": 0.042, "Ag 4d": 0.011}}, "structure": {"cell": {"a": 7.673, "b": 9.441, "c": 7.771, "beta": 90.53}, "sites": [["Ba", "2m", 0.26, 0, 0.2964], ["Ba", "2n", 0.2688, 0.5, 0.3036], ["Ba", "4o", 0.2054, 0.2451, 0.8267], ["Rh", "1a", 0, 0, 0], ["Pt", "1b", 0, 0.5, 0], ["Ag", "2l", 0.5, 0.2464, 0.5]], "relaxed_in": "r²SCAN", "starting_structure": "a calculated one from the Alexandria database"}, "ground_state": {"method": "r²SCAN", "program": "our DFT code", "energy_above_hull_meV_per_atom": 29, "magnetic_order": "none"}, "notes_on_the_results": {"notes": ["Within 1.5 eV of the Fermi level the density of states, per eV and atom and averaged over about 0.1 eV, is highest (2.18) at +1.00 eV. Within 1.5 eV of the Fermi level it is lowest (0.045) at −1.25 eV."]}, "run_times": {"this_property": ["Our DFT code, r²SCAN single point with density of states, 2 runs (12 atoms, 100 k-points, 567-point k-mesh for the density of states): 75 to 81 s each on 16 vCPUs (AMD EPYC).", "Of these, the runs added for the analysis of the shells (methods run: r²SCAN) used 22 vCPU-minutes.", "Of these, the runs added for the analysis of the Fermi level (methods run: r²SCAN) used 20 vCPU-minutes.", "A calculation may also rest on runs that weren't added for it."]}}